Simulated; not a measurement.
{"formula": "MnNi4Sb", "space_group": "C2/m", "property": "magnetic ground state among collinear orders", "method": {"name": "r²SCAN", "program": "dft", "known_error": "On metals of V to Ni other than oxides and halides in our tests, it told rightly whether a magnet has a net moment or is an antiferromagnet in 82 of 96, made strong magnets' net moments 14% too large on average, and gave moments to 13 of 22 that have no magnetic order. Its competing phases and elements may have used any of our builds. Put on one zero, their energies agreed within 0.13 meV per atom in nine of ten, but about one magnetic run in fifty ended in another state."}, "notes": ["The moments are spins alone, and a site's is that within a sphere whose radius is about 0.4 of its atom's shortest bond.", "A label such as Ni1 counts that element's sites, in the structure's order.", "The values with spin–orbit coupling rest on a further run, with no atom moved and the spins started along c. All the others leave it out.", "Plain r²SCAN's moments in the antiferromagnetic metals that we tested were about right where the measured ones are large, but 1 to 2 μB too high where those are about 2 μB or less. Plain r²SCAN also gives moments, small or large, to many metals that have no magnetic order."], "caution": "Some of these results are doubtful; see the notes after them.", "structure": {"cell": {"a": 8.127, "b": 3.558, "c": 5.444, "beta": 108.17}, "sites": [["Mn", "2a", 0, 0, 0], ["Ni", "4i", 0.3307, 0, 0.1528], ["Ni", "4i", 0.3331, 0, 0.682], ["Sb", "2c", 0, 0, 0.5]], "relaxed_in": "r²SCAN", "starting_structure": "a calculated one from the Alexandria database"}, "values": {"magnetic_order": "antiferromagnetic", "kind_of_order_is_decided_in_this_method": true, "net_moment_μB_per_formula_unit": 0.0, "site_moments_μB": {"Mn": [3.55, -3.55], "Ni1": [0.21, -0.21], "Ni2": [0.41, -0.41]}, "with_spin_orbit": {"sizes_of_spin_moments_μB": {"Mn": 3.55, "Ni": {"from": 0.21, "to": 0.41}}}, "without_it_on_the_same_k_points": {"sizes_of_spin_moments_μB": {"Mn": 3.55, "Ni": {"from": 0.21, "to": 0.41}}}, "list_of_orders": [{"order": "the ground state's order (spins opposed in none of the Mn–Mn pairs at 3.58 Å, all at 4.47 Å and none at 5.38 Å)", "energy_meV_per_magnetic_atom": -12.6}, {"order": "parallel spins", "energy_meV_per_magnetic_atom": 0}, {"order": "spins opposed in none of the Mn–Mn pairs at 3.58 Å, half at 4.47 Å and none at 5.38 Å", "energy_meV_per_magnetic_atom": 1.0}, {"order": "spins opposed in none of the Mn–Mn pairs at 3.58 Å, none at 4.47 Å and all at 5.38 Å", "energy_meV_per_magnetic_atom": 22}, {"order": "spins opposed in all of the Mn–Mn pairs at 3.58 Å, half at 4.47 Å and none at 5.38 Å", "energy_meV_per_magnetic_atom": 137}]}, "ground_state": {"method": "r²SCAN", "program": "dft", "energy_above_hull_meV_per_atom": 104}, "notes_on_the_results": {"notes": ["By their coarse meshes of k-points, the list's energies can be several meV off.", "Spins are parallel out to 3.56 Å, and opposed in all of the Mn–Mn pairs at 4.44 Å and in none at 5.44 Å. The spins form alternating (100) layers, 3.9 Å apart.", "This is the lowest state found from nine collinear starts. The list's distances and energies, per Mn, are from rougher runs with fewer k-points, on the structure relaxed from parallel spins. With the two compared states relaxed and with the full k-points, this state lies 23 meV per Mn below parallel spins. The list leaves out further states, from +34 up."]}}